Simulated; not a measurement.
{"material": "amorphous SiO₂/largely crystalline HfO₂ with an oxide layer of 50% Dy and 50% W", "family": "dipole layers between amorphous silica and largely crystalline hafnia", "design": {"dopant": "Dy", "codopant": "W", "share": 50}, "added_cations_1e14_per_cm2": {"Dy": 3.63, "W": 3.63}, "method": "Learned potentials made this structure. NEP89 quenched the two films, and PET-MAD relaxed them, and then, with every mass set to 25 u, melted the middle of the stack at 5000 K, held it at 3200 K for 4.5 ps, cooled it to 1400 K in 9 ps and then to 100 K, and relaxed it. r²SCAN in our DFT code at 500 eV (PAW, Γ point, dipole correction) then relaxed it for up to 12 steps, towards 0.12 eV/Å. Atoms tagged 0 stayed where the potentials put them, and those tagged 2 moved as one body. The undoped stacks' and crystalline oxides' values were calculated beforehand in our DFT code, with the same PAW files. A threshold shift is the vacuum step of a blank, which is the same stack with a layer of HfO₂, less this stack's. The learned potential is poor for open 4f shells, so it melted Y in place of Dy, and only the DFT relaxation tells the two apart. There Dy is trivalent, with its 4f electrons held in the core, so their levels are left out of the gap.", "check_against_measurements": {"summary": "This method missed its check against measured shifts twice. At first, against the stack with no layer, only three of La, Al, Y, Mg and Sc had the right sign, where four were asked. The blank was brought in after that, and Ti, Ta, Sr and three lanthanides were tried, the last with Y standing in for them in the melt. Differences between layers were then 0.32 V off (root mean square), where 0.25 was allowed and predicting no change gives 0.44. Against the blank, ten of the 11 shifts were too negative, and two of the three measured as positive weren't reproduced. The most negative shift was about twice the largest reported for it, and for the four new elements with negative measured shifts, differences were no better than predicting none. So the check supports a large change's direction, and not its size. Most measured doses are unknown, and two values are inferred from abstracts. The other elements, and the gap, thickness and energy, are unchecked.", "properties": {"threshold shift": {"bar": "missed, with differences between layers 0.32 V off, where 0.25 was allowed and predicting no change gives 0.44, and two of three measured positive shifts not reproduced", "least_change_taken_as_resolved": "0.75 V"}}}, "limits": "There is no silicon channel, gate metal or fixed charge, and the layer was put at the interface by hand. The potentials have no explicit long-range electrostatics. PET-MAD's energies favour large dipoles more than r²SCAN's do, so it probably exaggerates differences between layers. The slab's free faces can set its gap. The melt's height is fixed by an assumed volume for each oxide, which the added thickness mostly repeats.", "caution": "Some of these results are doubtful; see the notes after them.", "zero_of_the_shifts": "The blank only adds HfO₂ to HfO₂, which should shift nothing, yet its vacuum step lies 0.26 ± 0.05 V from that of the stack with no layer, for an unknown cause. So the zero of these shifts is unsure by about that much, and those from the blank were mostly more negative than the measured ones.", "cells": 128, "threshold_shift_V": {"mean": -0.297, "standard_error": 0.073}, "added_thickness_angstrom": {"mean": 3.416, "standard_error": 0.025}, "slab_gap_r2SCAN_plus_HSE06_opening_eV": {"mean": 4.105, "standard_error": 0.048}, "energy_per_cation_from_crystalline_oxide_eV": {"mean": -0.169, "standard_error": 0.036}, "single_cells_shifts_V": [0.1, -0.34, -1.54, -0.89, -0.86, 0.82, 0.7, -0.24, -0.56, -0.62, -0.21, -0.43, -1.91, -0.62, -1.63, -0.3, -0.97, -0.99, 1.0, 1.16, -0.57, -0.04, -0.45, -0.35, -0.76, -1.22, -0.64, 0.2, 0.07, -0.16, 1.61, -1.9, 0.73, -0.03, 0.65, -0.34, -0.85, -0.43, 0.47, -1.63, 0.23, 0.65, -1.15, -0.93, -2.32, -0.22, -0.03, 1.07, -0.21, -0.12, -0.86, 0.9, -1.43, -0.4, -0.14, -1.19, 0.44, -1.34, -0.15, -0.58, -2.04, 0.29, 0.14, -0.06, -0.18, -0.96, -0.04, -0.05, -0.02, -0.07, -0.33, 0.48, 1.37, -0.26, -0.68, -0.04, -1.94, -0.67, 0.53, -0.05, -0.73, -0.61, -0.85, -1.07, -0.13, -1.21, 1.78, -0.37, -0.27, -0.48, -1.34, 0.07, -0.6, -0.54, 0.12, 0.27, -1.08, -0.55, -0.13, -1.44, -0.82, -0.99, 0.73, 2.0, 0.3, -2.35, -0.81, -1.22, 0.45, -0.69, 0.23, -0.29, -0.79, -0.15, 0.34, 1.01, -0.32, 0.1, -0.27, -0.14, -0.68, -0.12, 2.01, 0.22, -0.46, 0.04, 0.78, -0.64], "report": "Means over 128 cells, each ± its standard error. Learned potentials melted, quenched and relaxed them, and r²SCAN relaxed their middles further.\nThreshold shift from the blank: −0.30 ± 0.07 V. Single cells scatter by 0.82 V, with quartiles of −0.80, −0.28 and +0.11 V.\nThat is a dipole of −0.11 ± 0.03 D for each added cation, counted positive where the hafnia's side is positive.\nFrom the stack with no layer, the shift would be −0.03 ± 0.07 V. The check against measurements didn't settle which zero is better.\nFormal ionic charges on the same atoms, with no electronic screening, would give −0.26 ± 0.37 V from the blank.\nIn 4 of the cells, HSE06 at fixed atoms moves the shift by −0.04 ± 0.01 V. That isn't included.\nMeasured with Dy alone, in other stacks: about −0.25 V from a 1 nm cap, of which an unknown share reached the interface (Van Elshocht et al., Journal of Vacuum Science and Technology B 27, 209, 2009).\nNo measured shift was compared for W.\nDy: effective coordination number 5.4, with Dy–O bonds of 2.26 Å. Of its oxygens, 28% also bind Si and 47% Hf. Its depths have a standard deviation of 2.1 Å.\nW: effective coordination number 4.4, with W–O bonds of 1.83 Å. Of its oxygens, 15% also bind Si and 48% Hf. Its depths have a standard deviation of 1.5 Å.\nAgainst the stack with no layer, Si–O–Si bridges change by +0.1 ± 0.2 a cell, and oxygens on just one Si by −0.1 ± 0.3. Against the blank, whose HfO₂ itself opens about two bridges, they change by +2.1 ± 0.2 and −4.2 ± 0.3.\nThickness added to the stack with no layer: +3.42 ± 0.02 Å. The melt was held 3.42 Å taller, by an assumed 47.1 Å³ for each added cation with its oxygen, so this thickness mostly repeats an input.\nGap of the whole slab: 4.10 ± 0.05 eV, against 5.09 in the blank. It is r²SCAN's mean of 3.02 eV, plus the 1.08 eV that HSE06 adds in 4 of the cells.\nIn r²SCAN the highest filled state lies 95% on O, with 41% in the two unmelted outer layers. In r²SCAN the lowest empty state lies 54% on W, 39% on O, with 2% in the two unmelted outer layers. A state's shares are as our DFT code divides it among the atoms, and another division would give other shares.\nEnergy to take in a cation from Dy₂O₃ (space group 206, relaxed in r²SCAN in VASP) and WO₃ (space group 14, relaxed in r²SCAN in VASP): −0.17 ± 0.04 eV. It includes what the fast quench leaves in the glass.\nThe learned potential is poor for open 4f shells, so it melted Y in place of Dy, and only the DFT relaxation tells the two apart. There Dy is trivalent, with its 4f electrons held in the core, so their levels are left out of the gap.\nr²SCAN's root mean square force on the melted atoms was 0.18 eV/Å before it relaxed them. The largest force left in a cell has a median of 0.11 eV/Å, and is at most 1.91.", "notes_on_the_results": {"known_limit": "Where our DFT code holds a lanthanide's 4f shell in the core, it uses pslibrary's PAW files with an added f projector. That projector was set by agreement with VASP, so a repeat in VASP isn't wholly independent. "}, "run_times": ["melt and quench of 2 cells with the learned potential PET-MAD, 64 runs (170 atoms): 2,054 to 5,430 s each on 4 vCPUs (AMD EPYC, Intel Xeon).", "r²SCAN relaxation in our DFT code, 128 runs (170 atoms): 115 to 960 s each on 16 vCPUs (AMD EPYC, Intel Xeon).", "HSE06 single point in our DFT code, 4 runs (170 atoms): 704 to 1,156 s each on 16 vCPUs (AMD EPYC, Intel Xeon)."]}